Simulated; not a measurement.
{"formula": "NbCrGa", "space_group": "Amm2", "property": "altermagnetism and spin splitting", "method": {"name": "r²SCAN", "program": "dft", "known_error": "Its classing of a given order agreed with a second analysis for all 137 antiferromagnets in our tests, so it is as sure as the calculated order and structure."}, "notes": ["The remaining notes are on the crystal's structure and ground state.", "r²SCAN puts the magnetic metals Cr, Fe and Co too low in energy beside many of their compounds, so one that has been made can seem unstable, most of all where that element is among its competing phases.", "r²SCAN can give a metal moments that are too large, or that the real one lacks, and can choose the wrong order."], "caution": "The crystal's structure or ground state is in some doubt; see the notes after the results.", "structure": {"cell": {"a": 8.038, "b": 5.034, "c": 8.946}, "sites": [["Nb", "4c", 0.184, 0, 0], ["Nb", "4c", 0.3095, 0, 0.3388], ["Cr", "4c", 0.2394, 0, 0.6771], ["Cr", "4d", 0, 0.2409, 0.2494], ["Ga", "2a", 0, 0, 0.4944], ["Ga", "2b", 0.5, 0, 0.8416], ["Ga", "4e", 0.5, 0.2453, 0.0863]], "relaxed_in": "r²SCAN", "starting_structure": "a calculated one from the Alexandria database"}, "values": {"is_altermagnet": false, "largest_spin_moment_within_a_sphere_μB": 2.4, "best_other_order_less_best_altermagnet_meV_per_magnetic_atom": -104}, "ground_state": {"method": "r²SCAN", "program": "dft", "energy_above_hull_meV_per_atom": 127, "magnetic_order": "antiferromagnetic"}, "notes_on_the_results": {"notes": ["In the calculated order, spins are opposed in all of the Cr1–Cr2 pairs at 2.41 Å and in all of the Cr2–Cr2 pairs at 2.43 Å. An element's sites are numbered as they come in the structure. The real crystal's pattern can be another.", "It isn't an altermagnet, since a translation takes one spin's atoms to the other's, which makes the two spins' bands the same at every k-point. Of the orders that were searched, the best altermagnet lies 104 meV per Cr higher. That compares the best order of each sort on the structure and k-points of the search's rougher runs, and so leaves out what each gains by relaxing.", "The remaining notes are on the crystal's structure and ground state.", "In its magnetic order, a distortion strains the crystal by up to 0.5% and shifts atoms by up to 0.03 Å, which is averaged out in the structure that is given."]}}